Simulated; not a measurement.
{"molecule": "ZnEtBr", "what": "The cross section and rate for the ionisation of bromo(ethyl)zinc by electrons, with its polarisability, in the gas", "formula": "C2H5BrZn", "ligands": {"Et": "ethyl"}, "about": "Each species is calculated as one molecule in vacuum, in its lowest form found. Molecules are chosen to fill series, and some have never been made.", "series": ["The ions of ZnBrX, in the gas", "The ions of ZnEtX, in the gas", "The ions of ZnEt₂₋ₙBrₙ, in the gas"], "method": {"structure": "The lowest form found of the neutral, a singlet, from starts that the learned potential OrbMol-v2 proposed. It was relaxed in ωB97X-D3(BJ), in PySCF.", "cross_section": "The binary-encounter-Bethe (BEB) model of Kim and Rudd (Phys. Rev. A 50, 3954), a formula with no fitted constant, on the binding and kinetic energies of Hartree–Fock orbitals from PySCF 2.15.1. Those are in def2-TZVP. The level with the largest share (99%) of the orbital that ωB97X-D3(BJ)'s ion lacks is moved to ωB97M-V's vertical ionisation energy, as is any that lies above that, and the others keep Hartree–Fock's energies, which are often too deep. The rates depend strongly on those levels, so they're rougher than the peak. It's the total over all the ions that a collision gives, but leaves out excitation followed by autoionisation. Orbitals of like energies are listed together. Atoms beyond Ne have that basis uncontracted, and SBKJC core potentials, after Huo and Kim (Chem. Phys. Lett. 319, 576). Ionisation from those cores is left out.", "on_G₀W₀'s_levels": "The same sum, on ωB97X-D3(BJ)'s orbitals in that basis, with their binding energies from PySCF's G₀W₀ (density-fitted, by analytic continuation), and with no level moved. Each estimates a band of the photoelectron spectrum, without spin–orbit coupling, though beyond about 20 eV a real band often breaks up into satellites. Levels that DFT puts deeper than 40 eV only keep DFT's energies, and are marked so. A level's make-up is Löwdin's, in the free atoms' orbitals.", "dipole_and_polarisability": "ωB97M-V without its VV10 term, in PySCF, with all electrons in x2c-TZVPPall and diffuse functions. The polarisability is the electronic part alone, from the dipole in small static fields."}, "checks_against_measurements": ["On 13 measured peak cross sections of main-group molecules (etchants, CO2 and halides of Si, Ga, Ge and Sn), BEB on Hartree–Fock's levels is off by a mean of 1.54 Å² (20.6%), and it misses the limits that were set beforehand (20% in values, 50% in their differences, and 85% of those with the right sign). Its mean signed error is -9.8%, and its largest is 3.71 Å². Its differences between related molecules are 38% off, and 10 of the 11 that are clearly not zero have the right sign. On those 13, BEB on G₀W₀'s levels is off by 22.7%, and misses the limits too. On 7 more (alcohols, oxides of nitrogen and C2H2), which are too few to judge, the two are off by 12.5% and 20.6%, or 16.1% and 19.5% with a rough value for SiMe4.", "The rates, and the cross sections away from the peak, aren't checked.", "On 240 measured photoelectron bands up to 20 eV, of 50 small closed-shell molecules with no metal (matched in order), G₀W₀ is off by a mean of 0.24 eV (1.6%) and at most 1.0 eV, which passes the limit of 3% that was set beforehand. On 58 measured first bands of closed shells, many with heavy atoms, G₀W₀ is off by a mean of 0.15 eV (1.3%) and at most 0.5 eV, which passes the limit of 3% that was set beforehand. Radicals' aren't checked.", "On 16 measured polarisabilities (of hydrides, halides, three metallocenes and OsO4), ωB97M-V is off by a mean of 0.31 Å³ (3.6%), which passes the limit of 6% that was set beforehand, as do its trends. It had no case like this one, so this counts as unchecked."], "vertical_ionisation_energy_eV": {"ωB97M-V": 9.99, "PBE0-D3(BJ)": 9.79, "r²SCAN-D4": 9.66, "B2GP-PLYP-D3(BJ)": 9.96, "CCSD(T)": 10.03}, "Hartree–Fock_orbitals_[binding_eV,kinetic_eV,electrons]": [[10.4, 29.6, 2, "moved to the ionisation energy"], [10.9, 19.6, 4], [12.7, 25.0, 2], [13.4, 28.8, 2], [14.0, 33.4, 2], [15.7, 27.6, 2], [16.4, 26.4, 2], [21.5, 213.3, 2], [22.3, 299.3, 8], [23.1, 102.6, 2], [27.2, 19.7, 2], [27.7, 36.6, 2], [106.9, 151.2, 6], [159.1, 79.2, 2], [305.3, 435.9, 4]], "BEB_cross_section_Å²": {"10 eV": 0.00145, "12 eV": 0.581, "15 eV": 2.16, "20 eV": 5.01, "30 eV": 8.74, "50 eV": 11.7, "70 eV": 12.2, "100 eV": 11.8, "200 eV": 9.42, "500 eV": 5.72, "1000 eV": 3.56}, "its_peak": {"eV": 71, "Å²": 12.2}, "BEB_rate_coefficient_for_Maxwellian_electrons_m³_per_s": {"kT = 2 eV": {"value": 3.3e-16, "with_the_methods'_highest_and_lowest_ionisation_energies": [3.3e-16, 3.6e-16]}, "kT = 3 eV": {"value": 2.8e-15, "with_the_methods'_highest_and_lowest_ionisation_energies": [2.7e-15, 2.9e-15]}, "kT = 5 eV": {"value": 1.8e-14, "with_the_methods'_highest_and_lowest_ionisation_energies": [1.8e-14, 1.8e-14]}, "kT = 10 eV": {"value": 8.9e-14, "with_the_methods'_highest_and_lowest_ionisation_energies": [8.9e-14, 9.1e-14]}}, "on_G₀W₀'s_levels": {"G₀W₀_levels_[binding_eV,kinetic_eV,electrons,make-up]": [[10.1, 30.3, 2, "57% C 2p, 21% Br 4p"], [10.5, 22.6, 4, "98% Br 4p"], [12.3, 32.5, 2, "60% Br 4p, 21% Zn 4s"], [12.8, 30.9, 2, "51% C 2p, 46% H 1s"], [13.2, 37.2, 2, "75% C 2p"], [14.8, 36.5, 2, "63% C 2p, 27% H 1s"], [15.4, 36.6, 2, "62% C 2p, 30% H 1s"], [17.5, 279.2, 6, "92% Zn 3d"], [17.6, 305.1, 4, "100% Zn 3d"], [20.5, 43.7, 2, "38% C 2s, 35% H 1s"], [23.6, 19.1, 2, "82% Br 4s"], [24.1, 33.3, 2, "55% C 2s, 27% H 1s"], [91.1, 150.5, 6, "100% Zn 3p", "DFT's"], [138.4, 78.8, 2, "99% Zn 3s", "DFT's"], [279.5, 435.5, 4, "99% C 1s", "DFT's"]], "BEB_cross_section_Å²": {"12 eV": 0.68, "15 eV": 2.39, "20 eV": 5.39, "30 eV": 9.5, "50 eV": 12.7, "70 eV": 13.3, "100 eV": 12.8, "200 eV": 10.4, "500 eV": 6.33, "1000 eV": 3.95}, "its_peak": {"eV": 72, "Å²": 13.3}, "BEB_rate_coefficient_for_Maxwellian_electrons_m³_per_s": {"kT = 2 eV": 3.7e-16, "kT = 3 eV": 3.1e-15, "kT = 5 eV": 1.9e-14, "kT = 10 eV": 9.7e-14}, "agreement": "Its first level, at 10.14 eV, is 1% above ωB97M-V's vertical ionisation energy without its spin–orbit shift. Its peak is 9% above that on Hartree–Fock's levels, and its rate at kT = 3 eV is 11% above theirs."}, "in_ωB97M-V": {"dipole_moment_D": 2.59, "mean_polarisability_Å³": 11.0}, "atoms_in_ωB97X-D3(BJ)_Å": "Zn 0.000 0.000 0.000; C 1.811 0.481 -2.250; C 1.703 0.584 -0.722; H 1.054 1.091 -2.752; H 2.789 0.823 -2.603; H 1.681 -0.547 -2.599; H 1.867 1.617 -0.399; H 2.489 -0.011 -0.246; Br -1.974 -0.681 0.823", "run_times": ["ωB97X-D3(BJ) relaxations of a neutral species, with its vibrations, and its single points in four functionals and with spin–orbit coupling, and its ions at that structure, its Hartree–Fock orbitals and its dipole in small fields, in PySCF (9 atoms): 750 s on 4 vCPUs (AMD EPYC).", "ωB97X-D3(BJ) single points of a neutral and its cation, with the neutral's Hartree–Fock orbitals and G0W0 levels, in PySCF (9 atoms): 49 s on 4 vCPUs (AMD EPYC)."]}